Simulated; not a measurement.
{"film": "RuAl", "face": "RuAl(100)", "precursor": "Ru3(CO)12", "co_reactants": ["Al(N(CH3)2)3", "H2"], "about": "A calculated cycle of thermal atomic layer deposition (ALD), in growth on one face of the film itself, so it says nothing of nucleation on another material. Its values are calculated, and use a measurement only where they say so. The precursor and the process may never have been tried, and volatility wasn't calculated. * marks an adsorbed species, (g) a gas and (s) a solid. Formulas show which atoms are joined, and no multiple bonds.", "caveat": "In rev-vdW-DF2's tests of this slab with Cl, CO and an adatom, a finer k-mesh than the energies' moved an energy of adsorption by up to 0.02 eV (0.9%), a wider cell (where the site was the same) by 0.02 eV (0.9%), and more held layers by 0.02 eV (1.2%), where the percentages are of those energies' mean size.", "series": ["Thermal ALD on RuAl(100) with Al(N(CH3)2)3 and then H2, in which the metal's precursor changes", "Thermal ALD on RuAl(100) from Ru3(CO)12, in which the co-reactant changes", "Thermal ALD from Ru3(CO)12 and Al(N(CH3)2)3 and then H2, in which the film or its face changes"], "conditions": "Ru3(CO)12 at 10 Pa for 2 s, then Al(N(CH3)2)3 at 100 Pa for 10 s, then H2 at 100 Pa for 10 s, each followed by 5 s in vacuum. Single Ru(CO)4 units are in equilibrium with larger molecules, which are taken to land as such units with no barrier. Single Al(N(CH3)2)3 units are in equilibrium with larger molecules, which are taken to land as such units with no barrier.", "method": {"slab": "The slab was cut from the crystal at rev-vdW-DF2's lattice (a = 2.993 Å), and is 8.8 Å thick, with its lowest 57% of atoms held and Al outermost. In rev-vdW-DF2 it had the lowest surface energy of 8 endings of 5 low-index faces that aren't polar, each in its smallest cell, at chemical potentials midway between those of the film's equilibria with its two neighbouring solids.", "dft": "Plane-wave PAW DFT in our DFT code. Each adsorbed fragment and each step was calculated alone on a slab about 11 to 14 Å wide. Learned potentials proposed poses and paths, and rev-vdW-DF2 gave the structures and the adsorbates' harmonic vibrations. r²SCAN+rVV10, optB88-vdW and RPBE are single points on those. optB88-vdW is close kin to rev-vdW-DF2, so their agreement shows little. RPBE has no dispersion, and can leave a molecule unbound on those structures, which acts as a false barrier to its landing, so its kinetics means little for bulky precursors.", "network": "The steps were listed by rule: the loss of each ligand, the scissions of small fragments, chosen transfers of H and of ligands, and the ways to volatile products. A step outside that list may be faster. A metal complex or silane that any of our cycles doses is taken only in the pose in which it lands, even where a step makes it on the face. Some have a form that is lower by 0.2 to about 2 eV, so such a step can be far too slow. A larger ligand breaks down only by the one or two routes that a rough search with the learned potential PET-MAD found easiest, and takes H in one order. That choice matters: for one Ru precursor, adding other cycles' carbon fragments cut the growth 7 to 600 times, and the precursor's own deposition thousands of times. The co-reactant by itself runs on all this cycle's steps, which depend on the precursor's ligands, so its own deposit, and whether growth counts as self-limited, can differ greatly between cycles on one face.", "rates": "Harmonic transition-state theory, on the adsorbates' own modes less a saddle's lowest, with those under 50 cm⁻¹ raised to that, and ideal gases with their full entropy. There's no tunnelling, and equivalent paths count once. Diffusion and a molecule's landing in its adsorbed state are assumed to have no barrier. An atom joins or leaves a solid, with no barrier, as a bare adatom. On a flat face a lone one usually lies well above the solid, so the last ligand may leave more easily at a real step or island. A metal atom can also do so with one of the face's O, as at a kink, and in a further run with one halogen. Either can give etching, which may or may not be real. Where DFT's layers of a compound film's own elements, or of Al or Zn, gather into islands, atoms also pass straight between those and the solids, which can speed etching as well as growth, though a step's values are a lone adatom's. Other atoms first have to leave theirs.", "simulation": "Our own mean-field rate equations, with 15 sites a nm² and nothing fitted to measurements, ran from the clean face for up to 100 cycles. Residues can go on building up for thousands, so even a growth that isn't marked as still changing may later fall, or stop. By-products never return, one with a metal, Si or B but no C or H leaves no faster than its vapour pressure in that functional allows (where it isn't also a reactant, and the calculated solids and 100 Pa of O2 can make it up; RPBE's is often many powers of ten above the others', and can give false etching), and the face keeps its structure. In a cycle, residues stay on top and block the face, and a solid that their chemical potentials favour is only noted. The precursor was also run by itself, on the steps that all its cycles on this face share, and once more with its metal's carbides, nitrides, oxides and phosphides free to grow and one atomic layer of the film within reach. Any carbon of its own can also become graphite, with no barrier, in a third such run, and in no other. In those three its own O, and its N except on a nitride, are crowded as its other fragments are. No other solid has a surface of its own, so the model can miss the growth of an oxide that ends a real window. The cycles ended sooner only where they repeated exactly, or were very slow to integrate. Any others are marked as still changing if their deposit varied by over 5% plus 0.005 atoms a nm² in the last 30, unless they swing. A swing's mean can depend on the time steps. The metal and each calculated compound of the film's two elements can grow, with no barrier to nucleation or to mixing, though a bare metal atom reaches a compound only through its pure solid, and one atomic layer of the earlier film can react in each cycle, or in the whole of a reactant's run by itself. Many windows rest on that depth. Bare foreign adatoms that are under 1e-20 a site name no solid, unless the face also holds islands of them, or bare carbon chains.", "crowding": "A fragment's binding weakens as in DFT's layers of it, or of one with the same two or more atoms other than H, and steeply beyond the densest, which a small cell can make too sharp for a large ligand. Any other, and NH3, is raised by the layer's spreading pressure times its van der Waals footprint, and if it's volatile by at most its binding. Any attraction in DFT's layers is left out, unless single atoms gather into islands. A gas with a calculated vapour pressure counts as volatile above 1e-4 Pa, a sharp switch that can itself start or stop the growth. Only this cycle's own layers lend their curves, so another cycle on this face may crowd the same fragment differently. A molecule that may lie on top of the layer takes almost no room, so one that evaporates slowly can pile up past a layer. A metal complex's saddle is raised as its reactants are, and any other by the mean of its two sides. There are no hydrogen bonds between unlike species, so NH3 and H2O are hindered too much. In 5678 of our rev-vdW-DF2 calculations of a fragment or a saddle in a layer of another, made after this rule was chosen, the mean rise was 0.52 eV, and 0.80 eV by this rule, whose mean error was 0.50 eV (77% of the rises' mean size). 40% of those layers were of O, CO, Cl or F, and 75% on pure metals. A full layer can jam, since a step's products need their whole size in it, which can give a false lack of growth. Growth can be very sensitive to those sizes: making one residue 7% smaller cut one cycle's a hundredfold, and giving fragments that differ only in H their own sizes, in place of one, moved some onsets by over 200 K, in several functionals alike. The model also assumes that H crowds only H, that bare metal atoms crowd only each other, that a co-reactant's own O, N, halogen, Si, B, Al or Zn species crowd only each other (but for O beside a halide or oxide precursor), and that all the rest crowd each other. In DFT's layers those groups do crowd each other. The assumption stands in for a real layer's defects and for reactions on top of it, so the groups' amounts can add up to more than a real face holds. One further run has a single group. Where a layer was calculated in two cells, and its lone fragment binds more strongly in the wider one than in the narrower, that gain is left out, as is any smaller repulsion."}, "checks_against_measurements": ["This model missed our pass mark against published processes (70% of each outcome right, and temperatures within 50 K, better than guessing their median and 75% in order). So did an earlier version, whose cases guided its changes. It ran at its own doses, on flat faces, and is fitted to no case, but wasn't built blind to any. Growth counted, self-limited or not, at any temperature that the paper tried, unless one foreign solid stayed favoured. The figures are rev-vdW-DF2's. Its new cases are too few for a pass. Of 6 processes that grew the metal, it grew it in 3, but all of those are just old cases with one more dose. In 6 that grew an oxide or a nitride, it grew no metal, but nothing else either. For 7 precursors, its temperatures of decomposition were a mean 219 K from the published ones (42% of the absolute temperature; +162 K with its sign), or 120 K (23%; +40 K) if their carbon can become graphite, against 85 K for guessing their median. Many of the published ones are only upper bounds, and one is disputed. On the old cases, which are no test of the changes, it grew the metal in 19 of the 24 that did (RPBE in 4, and rev-vdW-DF2 in 2 if every adsorbate crowds every other), and wrongly in 3 of the 11 that didn't. It was off by 78 K (16%; +58 K) in 18 lowest reported temperatures of growth, against 47 K for guessing, and by 267 K (50%; +255 K) in 8 of decomposition, or 126 K (24%; +37 K) with graphite, against 86 K. Temperatures outside 50 to 650 °C count as those ends, and without graphite 9 of the 15 precursors didn't decompose below 650 °C. Most of the processes that grew the metal burn the ligands of Ru, Rh or Ir, and none confirms the model's growth from a chloride, or of a silicide or an aluminide.", "Against the tabulated enthalpies of 26 whole reactions of 12 precursors (halides, carbonyls and RuO₄), for each molecule of precursor, the mean absolute error was 1.57 eV (47% of the mean size) in rev-vdW-DF2, 1.59 (47%) in r²SCAN+rVV10, 1.94 (57%) in optB88-vdW and 1.76 (52%) in RPBE. Every one was too far uphill in every method, so the methods' spread doesn't show this error. VASP repeated three of them in all but RPBE, and was a further 0.05 to 0.36 eV uphill (2% to 13% of the error). In rev-vdW-DF2, 93 differences between them of over 0.3 eV (5.1 on average) were 15% off, and 95% had the right sign. So rev-vdW-DF2 missed our pass mark (0.5 eV and 15%). For 3 that burn two precursors' ligands, the mean absolute error was 5.53 eV (8.9% of the mean size) in rev-vdW-DF2, 4.46 (7.1%) in r²SCAN+rVV10, 5.67 (9.1%) in optB88-vdW and 4.88 (7.8%) in RPBE. So rev-vdW-DF2 missed our pass mark (the same).", "Against 15 barriers of small molecules on Ru, Rh, Ir and NiAl, derived from measurements (three are those of functionals that match molecular beams, one of them RPBE), the mean absolute error was 0.41 eV (46% of the mean size) in rev-vdW-DF2, 0.50 (55%) in r²SCAN+rVV10, 0.35 (39%) in optB88-vdW and 0.16 (18%) in RPBE. On average rev-vdW-DF2 put the 7 from the gas 0.56 eV (77%) too low, the 5 splittings on the surface 0.29 eV (31%) too low and the 3 recombinations 0.28 eV (22%) too high. In rev-vdW-DF2, 29 differences between them of over 0.2 eV (0.87 on average) were 58% off, and 86% had the right sign. So rev-vdW-DF2 missed our pass mark (0.2 eV and 25%, with differences under 50% off and 85% right in sign). RPBE met it. Trends between faces are barely tested. No measured case had a halogen, a precursor or a large ligand, or was on Mo or a silicide.", "Against 9 binding energies of H, O and small molecules on Ru, Rh and Ir, derived from measurements, the mean absolute error was 0.33 eV (29% of the mean size) in rev-vdW-DF2, 0.49 (43%) in r²SCAN+rVV10, 0.33 (29%) in optB88-vdW and 0.29 (25%) in RPBE. In rev-vdW-DF2, all of them were too strong. RPBE's error is mostly that of NH₃ and two alkanes, which it binds too weakly or not at all. In rev-vdW-DF2, 7 differences between them of over 0.2 eV (0.61 on average) were 25% off, and 100% had the right sign. So rev-vdW-DF2 missed our pass mark (0.2 eV and 25%, with differences under 50% off and 85% right in sign). Trends between faces are barely tested. No measured case had a halogen, a precursor or a large ligand, or was on Mo or a compound."], "this_network": {"fragments": 69, "steps": {"with a saddle": 111, "with no saddle on their lowest proposed path": 1}, "layers": 19}, "how_steps_are_given": "Each functional's list is the reaction energy and the barrier (electronic, in eV), and log10 of the rate constant per second at 200, 300 and 400 °C. All are for the bare face, and count from reactants that lie apart, so crowding changes them. A rate is the constant times each reactant's coverage, and a landing's is for one site at its dose's pressure. The bonds and the prefactor are rev-vdW-DF2's, and the prefactor goes with the electronic barrier at 300 °C. The lists of fastest steps rank only scissions, chosen transfers and desorption, and not additions or most other reverse steps, which may be faster.", "cycle": {"simulation": "rev-vdW-DF2's at 400 °C", "outcome": "the cycles deposit an excess of the co-reactant's metal, off the film's composition, with solid C favoured; the co-reactant by itself, from the clean face, goes on depositing its own metal", "its last cycle's balance for each Ru atom, to two figures, without traces but with side reactions, which an endless supply of gas can make huge": "200000 [Al(N(CH3)2)3]2(g) + 100000 Al(N(CH3)2)3(g) + 0.98 Ru(CO)4(g) → 0.11 Ru4Al13(s) + 0.55 RuAl6(s) + 3400 Al(s) + 500000 AlH(N(CH3)2)2(g) + 1800 AlH2(N(CH3)2)(g) + 4900 HN(CH3)2(g) + 500000 CH3NCH2(g) + 13 C2H4(g) + 0.86 CH3NH2(g) + 110 CH2NH(g) + 34 C2H2(g) + 0.33 HCN(g) + 4 CO(g) + 240 H2(g) + 15 CH3(g) + 2.4 CH4(g) + 0.18 NH3(g)", "route": "One closed route along that cycle's net flows, for one unit of RuAl6. Others run beside it, so its net reaction needn't be the balance. On balance this route takes up no H2.", "net": {"reaction": "3 [Al(N(CH3)2)3]2(g) + Ru(CO)4(g) → RuAl6(s) + 9 HN(CH3)2(g) + 9 CH3NCH2(g) + 4 CO(g)", "electronic energy, and free energy at 200, 300 and 400 °C with each gas at 1 bar, in eV": {"rev-vdW-DF2": [20.59, 5.13, 2.17, -0.76], "r²SCAN+rVV10": [22.11, 6.65, 3.69, 0.75], "optB88-vdW": [22.3, 6.83, 3.87, 0.94], "RPBE": [13.22, -2.25, -5.2, -8.14]}, "agreement": "The functionals disagree on the sign at 300 °C, where they differ by up to 9.07 eV, or 243% of its mean size.", "by_other_methods": {"about": "Enthalpy at 298 K, partly from measurement. The gases and the solid's free atoms are in each method, in Gaussians, with rev-vdW-DF2's vibrations. The atoms condense by their elements' measured enthalpies of sublimation (CRC Handbook, 2000), and a compound forms from its elements in rev-vdW-DF2. It has no spin–orbit coupling, whose lowering of a heavy atom would put deposition further downhill. No rate or simulation uses it. Against the tabulated enthalpies of 12 reductions of gaseous halides and oxides by H₂, the mean absolute error was 0.46 eV (20% of the mean size) in ωB97M-V, 0.55 (23%) in ωB97M(2) and 0.35 (15%) in CCSD(T). So ωB97M-V missed our pass mark (0.5 eV and 15%). On the 26 reactions by which the slabs' methods were checked, the mean absolute error was 0.72 eV (21% of the mean size) in ωB97M-V, 0.85 (25%) in ωB97M(2) and 0.32 (9.4%) in CCSD(T). On the 3 that burn ligands, the mean absolute error was 1.68 eV (2.7% of the mean size) in ωB97M-V, 1.68 (2.7%) in ωB97M(2) and 0.32 (2.1%) in CCSD(T) (on the 1 that gave a value). No scored case had Rh or Ir.", "enthalpy_at_25_°C_eV": {"ωB97M-V": 20.1, "ωB97M(2)": 20.45}}}, "doses": [{"dose": "Ru3(CO)12", "sum": "Ru(CO)4(g) → Ru(CO)2* + 2 CO(g)", "steps": [{"step": "Ru(CO)4(g) → Ru(CO)4*", "rev-vdW-DF2": [-3.08, 0.0, 0.7, 2.8, 3.7], "r²SCAN+rVV10": [-3.14, 0.0, -1.1, 1.3, 2.9], "optB88-vdW": [-3.11, 0.0, 0.6, 2.7, 3.7], "RPBE": [-1.97, 0.0, 3.7, 3.7, 3.7]}, {"step": "Ru(CO)4* → Ru(CO)3* + CO*", "rev-vdW-DF2": [-0.68, 0.03, 12.2, 12.2, 12.3], "r²SCAN+rVV10": [-0.74, 0.0, 12.5, 12.5, 12.5], "optB88-vdW": [-0.66, 0.03, 12.2, 12.2, 12.3], "RPBE": [-0.82, 0.03, 12.2, 12.2, 12.3], "bonds_at_the_saddle": "Ru–C 2.36 Å", "log10_prefactor": 12.5}, {"step": "Ru(CO)3* → Ru(CO)2* + CO*", "rev-vdW-DF2": [0.96, 1.55, -3.7, -0.9, 1.1], "r²SCAN+rVV10": [1.76, -6.0, -2.8, -0.6], "optB88-vdW": [0.87, 1.52, -3.4, -0.7, 1.2], "RPBE": [0.83, 1.77, -6.1, -2.9, -0.6], "bonds_at_the_saddle": "Ru–C 3.48 Å", "log10_prefactor": 12.7}, {"step": "CO* → CO(g)", "times": "2", "rev-vdW-DF2": [0.86, 0.86, 6.8, 8.2, 9.2], "r²SCAN+rVV10": [0.86, 0.86, 6.7, 8.2, 9.1], "optB88-vdW": [0.88, 0.88, 6.6, 8.0, 9.0], "RPBE": [0.59, 0.59, 9.6, 10.5, 11.1], "log10_prefactor": 15.7}]}, {"dose": "Al(N(CH3)2)3", "sum": "3 [Al(N(CH3)2)3]2(g) + Ru(CO)2* → RuAl6(s) + 9 HN(CH3)2(g) + 9 CH3NCH2(g) + 2 CO(g)", "steps": [{"step": "[Al(N(CH3)2)3]2(g) → 2 Al(N(CH3)2)3*", "times": "3", "rev-vdW-DF2": [-4.02, 0.0, 4.7, 4.6, 4.3], "r²SCAN+rVV10": [-4.12, 0.0, 4.7, 4.6, 4.5], "optB88-vdW": [-4.07, 0.0, 4.7, 4.6, 4.5], "RPBE": [-1.45, 0.0, -0.3, -1.7, -2.7]}, {"step": "Al(N(CH3)2)3* → Al(N(CH3)2)2* + N(CH3)2*", "times": "6", "rev-vdW-DF2": [0.3, 0.8, 5.1, 6.5, 7.5], "r²SCAN+rVV10": [0.52, 0.93, 3.7, 5.4, 6.6], "optB88-vdW": [0.36, 0.78, 5.2, 6.6, 7.6], "RPBE": [0.12, 0.64, 6.7, 7.9, 8.7], "bonds_at_the_saddle": "Al–N 3.14 Å", "log10_prefactor": 13.5}, {"step": "Al(N(CH3)2)2* → Al(N(CH3)2)* + N(CH3)2*", "times": "6", "rev-vdW-DF2": [0.53, 0.94, 3.6, 5.3, 6.5], "r²SCAN+rVV10": [0.81, 1.16, 1.3, 3.4, 4.9], "optB88-vdW": [0.52, 0.92, 3.8, 5.5, 6.6], "RPBE": [0.42, 0.98, 3.2, 5.0, 6.2], "bonds_at_the_saddle": "Al–N 3.14 Å", "log10_prefactor": 13.6}, {"step": "Al(N(CH3)2)* → Al* + N(CH3)2*", "times": "6", "rev-vdW-DF2": [0.43, 0.9, 4.3, 5.9, 7.0], "r²SCAN+rVV10": [0.58, 1.13, 1.7, 3.8, 5.2], "optB88-vdW": [0.41, 0.83, 5.0, 6.5, 7.5], "RPBE": [0.29, 0.84, 4.9, 6.4, 7.4], "bonds_at_the_saddle": "Al–N 3.46 Å", "log10_prefactor": 13.7}, {"step": "Ru(CO)2* → Ru(CO)* + CO*", "rev-vdW-DF2": [1.45, 2.0, -8.7, -5.1, -2.5], "r²SCAN+rVV10": [1.65, 2.22, -11.1, -7.0, -4.2], "optB88-vdW": [1.36, 1.98, -8.6, -5.0, -2.4], "RPBE": [1.35, 2.21, -11.0, -7.0, -4.1], "bonds_at_the_saddle": "Ru–C 3.40 Å", "log10_prefactor": 12.5}, {"step": "N(CH3)2* → CH3NCH2* + H*", "times": "9", "rev-vdW-DF2": [0.45, 2.4, 4.3, 5.7], "r²SCAN+rVV10": [0.68, 1.28, 1.3, 3.5, 5.0], "optB88-vdW": [0.35, 1.17, 2.5, 4.5, 5.8], "RPBE": [0.45, 1.16, 2.6, 4.5, 5.9], "bonds_at_the_saddle": "C–H 1.85 Å", "log10_prefactor": 14.7}, {"step": "N(CH3)2* + H* → HN(CH3)2*", "times": "9", "rev-vdW-DF2": [0.11, 1.08, 2.7, 4.7, 6.1], "r²SCAN+rVV10": [-0.16, 0.91, 4.5, 6.2, 7.3], "optB88-vdW": [0.22, 1.23, 1.2, 3.4, 5.0], "RPBE": [0.08, 1.16, 1.9, 4.0, 5.5], "bonds_at_the_saddle": "N–H 1.48 Å", "log10_prefactor": 14.2}, {"step": "HN(CH3)2* → HN(CH3)2(g)", "times": "9", "rev-vdW-DF2": [1.14, 1.14, 5.8, 7.7, 9.0], "r²SCAN+rVV10": [1.22, 1.22, 5.0, 7.0, 8.4], "optB88-vdW": [5.4, 7.4, 8.7], "RPBE": [0.47, 0.47, 12.9, 13.1, 13.1], "log10_prefactor": 17.7}, {"step": "CH3NCH2* → CH3NCH2(g)", "times": "9", "rev-vdW-DF2": [1.63, 1.63, 1.0, 3.9, 5.9], "r²SCAN+rVV10": [1.56, 1.56, 1.7, 4.5, 6.4], "optB88-vdW": [1.72, 1.72, 0.0, 3.1, 5.2], "RPBE": [0.91, 0.91, 8.7, 10.2, 11.3], "log10_prefactor": 18.2}, {"step": "Ru(CO)* → Ru* + CO*", "rev-vdW-DF2": [1.42, 1.91, -8.1, -4.6, -2.2], "r²SCAN+rVV10": [1.49, 1.99, -9.0, -5.4, -2.8], "optB88-vdW": [1.35, 1.91, -8.1, -4.6, -2.2], "RPBE": [1.37, 2.17, -10.9, -7.0, -4.2], "bonds_at_the_saddle": "Ru–C 3.42 Å", "log10_prefactor": 12.2}, {"step": "CO* → CO(g)", "times": "2", "values": "as above"}, {"step": "Ru* → Ru(s)", "reaction_energy_eV": {"rev-vdW-DF2": -1.54, "r²SCAN+rVV10": -1.83, "optB88-vdW": -1.37, "RPBE": -1.11}}, {"step": "4/13 Ru(s) + Al* → 1/13 Ru4Al13(s)", "times": "13/4", "reaction_energy_eV": {"rev-vdW-DF2": -1.43, "r²SCAN+rVV10": -1.78, "optB88-vdW": -1.38, "RPBE": -1.39}}, {"step": "1/11 Ru4Al13(s) + Al* → 4/11 RuAl6(s)", "times": "11/4", "reaction_energy_eV": {"rev-vdW-DF2": -0.8, "r²SCAN+rVV10": -1.06, "optB88-vdW": -0.71, "RPBE": -0.76}}]}]}, "competing_reactions": {"fastest_steps_of_each_reactant_and_ligand": {"Ru(CO)4*": [{"step": "Ru(CO)4* → Ru(CO)3* + CO*", "values": "as above"}, {"step": "Ru(CO)4* → Ru(CO)4(g)", "rev-vdW-DF2": [3.08, 3.08, -14.6, -9.0, -5.1], "r²SCAN+rVV10": [3.14, 3.14, -15.3, -9.6, -5.6], "optB88-vdW": [3.11, 3.11, -14.9, -9.3, -5.3], "RPBE": [1.97, 1.97, -2.8, 0.7, 3.1], "log10_prefactor": 18.0}], "Al(N(CH3)2)3*": [{"step": "Al(N(CH3)2)3* → Al(N(CH3)2)2* + N(CH3)2*", "values": "as above"}, {"step": "Al(N(CH3)2)3* → Al(N(CH3)2)3(g)", "rev-vdW-DF2": [2.96, 2.96, -10.9, -5.5, -1.8], "r²SCAN+rVV10": [3.12, 3.12, -12.6, -6.9, -3.0], "optB88-vdW": [3.05, 3.05, -11.9, -6.4, -2.5], "RPBE": [1.15, 1.15, 8.4, 10.4, 11.7], "log10_prefactor": 20.5}], "H2*": [{"step": "H2* → H2(g)", "rev-vdW-DF2": [0.05, 0.05, 11.7, 11.7, 11.6], "r²SCAN+rVV10": [0.04, 0.04, 11.8, 11.7, 11.6], "optB88-vdW": [0.06, 0.06, 11.6, 11.6, 11.5], "RPBE": [-0.01, 0.0, 12.3, 12.1, 12.0], "log10_prefactor": 12.1}, {"step": "H2* → 2 H*", "rev-vdW-DF2": [-0.34, 0.86, 1.5, 2.9, 3.9], "r²SCAN+rVV10": [-0.15, 0.84, 1.6, 3.0, 4.0], "optB88-vdW": [-0.44, 0.91, 0.9, 2.4, 3.4], "RPBE": [-0.33, 0.98, 0.2, 1.8, 3.0], "bonds_at_the_saddle": "H–H 1.11 Å", "log10_prefactor": 10.4}], "CO*": [{"step": "CO* → CO(g)", "values": "as above"}, {"step": "CO* → C* + O*", "rev-vdW-DF2": [-0.47, 0.68, 4.5, 5.7, 6.5], "r²SCAN+rVV10": [-0.29, 0.87, 2.5, 4.0, 5.1], "optB88-vdW": [-0.59, 0.61, 5.3, 6.3, 7.0], "RPBE": [-0.27, 1.0, 1.1, 2.9, 4.1], "bonds_at_the_saddle": "C–O 2.13 Å", "log10_prefactor": 11.7}], "N(CH3)2*": [{"step": "N(CH3)2* → CH3NCH2* + H*", "values": "as above"}]}, "the_precursor_alone": {"about": "One dose and purge of the precursor on the clean face at 400 °C, in rev-vdW-DF2's simulation.", "gases_given_off_less_taken_up_per_nm2": {"CO(g)": 7.5, "Ru(CO)4(g)": -3.6, "Ru3(CO)12(g)": -0.033}, "left_on_each_nm2": {"Ru(CO)2*": 3.6, "Ru(CO)*": 0.071}, "one_of_its_routes": "Ru(CO)4(g) → Ru(CO)2* + 2 CO(g)", "steps": [{"step": "Ru(CO)4(g) → Ru(CO)4*", "values": "as above"}, {"step": "Ru(CO)4* → Ru(CO)3* + CO*", "values": "as above"}, {"step": "Ru(CO)3* → Ru(CO)2* + CO*", "values": "as above"}, {"step": "CO* → CO(g)", "times": "2", "values": "as above"}]}, "by_thermodynamics": {"about": "Each reactant's most favourable overall reaction by itself or with the film, whatever its rate, among the calculated solids and this network's gases, by rev-vdW-DF2's free energy at 300 °C.", "Ru3(CO)12": {"reaction": "8 RuAl(s) + Ru3(CO)12(g) → 4 Al2O3(s) + 11 Ru(s) + 12 C(s)", "electronic energy, and free energy at 200, 300 and 400 °C with each gas at 1 bar, in eV": {"rev-vdW-DF2": [-36.63, -32.82, -32.06, -31.27], "r²SCAN+rVV10": [-39.01, -35.2, -34.44, -33.65], "optB88-vdW": [-38.18, -34.37, -33.61, -32.82], "RPBE": [-25.85, -22.04, -21.27, -20.48]}, "agreement": "The functionals agree on the sign at 300 °C, where they differ by up to 13.17 eV, or 43% of its mean size."}, "Al(N(CH3)2)3": {"reaction": "4 RuAl(s) + [Al(N(CH3)2)3]2(g) → 6 AlN(s) + 4 Ru(s) + 3 C(s) + 9 CH4(g)", "electronic energy, and free energy at 200, 300 and 400 °C with each gas at 1 bar, in eV": {"rev-vdW-DF2": [-13.65, -18.98, -19.92, -20.84], "r²SCAN+rVV10": [-14.42, -19.75, -20.69, -21.61], "optB88-vdW": [-14.43, -19.76, -20.7, -21.62], "RPBE": [-12.83, -18.16, -19.1, -20.02]}, "agreement": "The functionals agree on the sign at 300 °C, where they differ by up to 1.60 eV, or 8% of its mean size."}, "H2": "none"}, "decomposition_in_the_gas": {"method": "Single points in Gaussian bases in our DFT code, on PBE0-D3(BJ) structures, for the single steps that a search with the learned potential OrbMol-v2 found likeliest. Saddles have transition-state theory's rates, and bonds that break without one a ceiling, from rejoining at every collision. The rates are for 10 Pa of the vapour in 100 Pa of N2, and are forward ones alone, so less is lost where the products rejoin. Surfaces, chains and routes of several steps aren't counted, and can be far faster. Against 5 measured rates of silanes' and aluminium alkyls' eliminations at high pressure, the rates were off by a mean factor of 18.1 in ωB97M-V, 19.8 in PBE0-D3(BJ) and 86.0 in r²SCAN-D4. As free-energy barriers, in ωB97M-V, 8 differences between them of over 0.2 eV (0.68 on average) were 29% off, and 100% had the right sign. So ωB97M-V missed our pass mark (tenfold, with differences under 50% off and 85% right in sign). No transition metal's rate was checked, nor the slowing at low pressure. These rates aren't in the simulation.", "Ru3(CO)12": {"fastest_at_400_°C": "Ru(CO)4 → Ru(CO)3 + CO", "log10 of a ceiling on the calculated channels' forward rate per second at 200, 300 and 400 °C": {"ωB97M-V": [-1.8, 1.8, 3.9], "PBE0-D3(BJ)": [0.5, 3.7, 4.4], "r²SCAN-D4": [1.1, 4.1, 5.3], "ωB97M(2)": [-1.0, 2.4, 4.8]}, "notes_on_the_results": {"doubts": ["The splitting of Ru3(CO)12 isn't counted as decomposition. In ωB97M-V, under 0.1% of the formula units in 10 Pa are single Ru(CO)4 at 100 °C, and 94.7% at 400 °C. The total lacks their reactions with each other, and the oligomers' own channels, but for a neutral ligand's loss."]}}, "Al(N(CH3)2)3": {"fastest_at_400_°C": "Al(N(CH3)2)3 → AlH(N(CH3)2)2 + CH3NCH2", "doubts": ["These are the rates of the route through single Al(N(CH3)2)3 alone, and neither the vapour's rate nor a ceiling on it: at 300 °C it's mostly oligomers, which may decompose far faster by themselves.", "Some of these results are doubtful; see the notes after them."], "log10 of the calculated channels' forward rate per second at 200, 300 and 400 °C": {"ωB97M-V": [-10.5, -5.0, -1.2], "PBE0-D3(BJ)": [-9.6, -4.3, -0.5], "r²SCAN-D4": [-8.3, -3.2, 0.4], "ωB97M(2)": [-10.5, -5.0, -1.2], "CCSD(T)": [-10.8, -5.3, -1.4]}, "notes_on_the_results": {"doubts": ["The splitting of Al2(N(CH3)2)6 isn't counted as decomposition. In ωB97M-V, under 0.1% of the formula units in 10 Pa are single Al(N(CH3)2)3 at 100 °C, and 16.8% at 400 °C. The total lacks their reactions with each other, and the oligomers' own channels."]}}, "H2": {"fastest_at_400_°C": "H2 → 2 H", "log10 of a ceiling on the calculated channels' forward rate per second at 200, 300 and 400 °C": {"ωB97M-V": [-39.8, -31.6, -25.8], "PBE0-D3(BJ)": [-38.0, -30.1, -24.5], "r²SCAN-D4": [-39.4, -31.3, -25.6], "ωB97M(2)": [-39.8, -31.6, -25.8], "CCSD(T)": [-40.2, -31.9, -26.1]}}}}, "simulated_growth": {"about": "Simulated every 25 °C. Growth is the metal's atoms a nm² in the last cycle, and counts from 0.15. It's unlimited, as in chemical vapour deposition, if it's over 30 or if a dose of the precursor by itself still deposits over a quarter as much after 200 to 1,900 s of it, on the shared steps, which lack any traps or routes that this cycle's add. That deposit may then still be changing, by tenfold or more. What one reactant deposits otherwise is named at about that share, and etching is a net loss of the metal. Such rates assume an endless supply of gas. Self-limited growth needn't be saturated, since the cycle may clear the residues that stop a reactant by itself. A window is where growth is self-limited, the metal's share of the deposit is within 9 at.% of the film's, the precursor doesn't go on depositing with its residues, and no foreign solid is named. One is named only if it's favoured at the end of every dose (in unlimited growth, of the precursor's), among the elements and the incomplete set of compounds, nearly all binary, that were calculated. The face also has to hold over one atom a nm² of each of its foreign elements, even if only in whole ligands, so a solid may be favoured within a window too. Of several, the one that gains most for each of its atoms is named, though another may be more stable. Where the cycles swing, and no solid passes that test in all of them, one that passes it in over half of them is named. All four functionals put every checked deposition from a halide, a carbonyl or RuO4 too far uphill, by about half of its enthalpy's mean size, so a lack of growth, or etching, may be false even where they agree.", "doubt": "Any metal from the precursor by itself grows at this compound face's rates, though it would soon cover the face, so such growth may be false. The precursor's carbon has no sink in the model's main runs, so any that stays shuts the face, and limits the growth by assumption. A lack of deposition by the precursor alone, or a window's upper end, is therefore no sign that it's stable. In the other limit, if its carbon can also become graphite with no barrier, which may be too easy, the precursor alone first goes on depositing at 425 °C in rev-vdW-DF2. Only bare C atoms and chains become graphite, so any other fragments can jam the face, and delay that by over 100 K.", "rev-vdW-DF2": {"outcomes": {"50 to 200 °C": "no growth of RuAl, with solid C favoured", "225 to 350 °C": "no growth of RuAl, with solid Al2O3 favoured; the co-reactant by itself, from the clean face, goes on depositing its own metal", "375 °C": "the cycles deposit an excess of the co-reactant's metal, with solid Al2O3 favoured; the co-reactant by itself, from the clean face, goes on depositing its own metal", "400 to 425 °C": "the cycles deposit an excess of the co-reactant's metal, off the film's composition, with solid C favoured; the co-reactant by itself, from the clean face, goes on depositing its own metal", "450 to 550 °C": "unlimited growth, off the film's composition, with solid Al2O3 favoured; the co-reactant by itself, from the clean face, goes on depositing its own metal", "575 to 650 °C": "unlimited growth, off the film's composition, with solid C favoured; the co-reactant by itself, from the clean face, goes on depositing its own metal"}, "°C": [100, 150, 200, 250, 300, 350, 400], "Ru in a cycle": [0, 0, 0, 0, 0, 0.018, 0.29], "Al in a cycle": [0, 0, 0, 0, 0, -0.067, 980], "Ru from the precursor alone, with no sink for its carbon": [0, 0, 0, 0, 0, 0, 0.056], "Ru from the precursor alone, if its residues can form solids, and its carbon graphite, with no barrier": [0, 0, 0, 0, 0, 0, 0.056], "atoms from Al(N(CH3)2)3 alone, in one dose after a long exposure of the clean face": [0, 0.089, 0.098, 2.6, 71, 950, 9800], "still_changing_in_the_last_cycle": "350 °C", "C left in broken ligands by its first dose": [0.0063, 0.012, 0.0069, 0, 0, 0, 0], "at_350_°C_where_the_cycles_give_no_growth": {"left_on_each_nm2": {"Ru(CO)2*": 3.0, "Al*": 1.7, "Ru(CO)*": 1.1, "AlH(N(CH3)2)2*": 0.54}, "most_limiting_step": "Ru(CO)2* → Ru(CO)* + CO*, in the dose and purge of Al(N(CH3)2)3. Its barrier on the bare face is 2.00 eV. Made ten times faster both ways, it raises the growth a few cycles later from 0.018 to 0.037, the most of 17 tried that pile up no residue. Over the last 20 of 200 more cycles the mean growth is 0.066 with that haste, and 0.02 without."}}, "r²SCAN+rVV10": {"outcomes": {"50 to 275 °C": "no growth of RuAl, with solid C favoured", "300 °C": "no growth of RuAl, with solid Al2O3 favoured", "325 to 425 °C": "no growth of RuAl, with solid Al2O3 favoured; the co-reactant by itself, from the clean face, goes on depositing its own metal", "450 °C": "the cycles deposit an excess of the co-reactant's metal, with solid Al2O3 favoured; the co-reactant by itself, from the clean face, goes on depositing its own metal", "475 °C": "the cycles deposit an excess of the co-reactant's metal, off the film's composition, with solid AlN favoured; the co-reactant by itself, from the clean face, goes on depositing its own metal", "500 °C": "the cycles deposit an excess of the co-reactant's metal, off the film's composition, with solid Al2O3 favoured; the co-reactant by itself, from the clean face, goes on depositing its own metal", "525 to 550 °C": "unlimited growth, off the film's composition, with solid C favoured; the co-reactant by itself, from the clean face, goes on depositing its own metal", "575 to 625 °C": "unlimited growth, off the film's composition, with solid Al2O3 favoured; the co-reactant by itself, from the clean face, goes on depositing its own metal", "650 °C": "unlimited growth, off the film's composition, with solid C favoured; the co-reactant by itself, from the clean face, goes on depositing its own metal"}, "°C": [100, 150, 200, 250, 300, 350, 400], "Ru in a cycle": [0, 0, 0, 0, 0, 0, 0.0089], "Al in a cycle": [0, 0, 0, 0, 0, 0, 0.014], "Ru from the precursor alone, with no sink for its carbon": [0, 0, 0, 0, 0, 0, 0], "Ru from the precursor alone, if its residues can form solids, and its carbon graphite, with no barrier": [0, 0, 0, 0, 0, 0, 0], "atoms from Al(N(CH3)2)3 alone, in one dose after a long exposure of the clean face": [0, 0, 0.0072, 0.071, 0.15, 54, 620], "C left in broken ligands by its first dose": [0, 0, 0, 0, 0, 0, 0], "at_400_°C_where_the_cycles_give_no_growth": {"left_on_each_nm2": {"Al*": 5.1, "Ru(CO)2*": 3.6, "Al(N(CH3)2)3*": 0.52, "Ru(CO)*": 0.16}, "most_limiting_step": "Ru(CO)2* → Ru(CO)* + CO*, in the dose and purge of Al(N(CH3)2)3. Its barrier on the bare face is 2.22 eV. Made ten times faster both ways, it raises the growth a few cycles later from 0.0089 to 0.035, the most of 12 tried that pile up no residue. Over the last 20 of 200 more cycles the mean growth is 0.069 with that haste, and 0.0089 without."}}, "optB88-vdW": {"outcomes": {"50 to 200 °C": "no growth of RuAl, with solid C favoured", "225 to 350 °C": "no growth of RuAl, with solid Al2O3 favoured; the co-reactant by itself, from the clean face, goes on depositing its own metal", "375 °C": "no growth of RuAl, with solid C favoured; the co-reactant by itself, from the clean face, goes on depositing its own metal", "400 °C": "the cycles deposit an excess of the co-reactant's metal, off the film's composition, with solid C favoured; the co-reactant by itself, from the clean face, goes on depositing its own metal", "425 °C": "the cycles deposit an excess of the co-reactant's metal, off the film's composition, with solid Al2O3 favoured; the co-reactant by itself, from the clean face, goes on depositing its own metal", "450 to 550 °C": "unlimited growth, off the film's composition, with solid Al2O3 favoured; the co-reactant by itself, from the clean face, goes on depositing its own metal", "575 to 650 °C": "unlimited growth, off the film's composition, with solid C favoured; the co-reactant by itself, from the clean face, goes on depositing its own metal"}, "°C": [100, 150, 200, 250, 300, 350, 400], "Ru in a cycle": [0, 0, 0, 0, 0, 0.023, 0.35], "Al in a cycle": [0, 0, 0, 0, 0, 0, 290], "Ru from the precursor alone, with no sink for its carbon": [0, 0, 0, 0, 0, 0, 0.068], "Ru from the precursor alone, if its residues can form solids, and its carbon graphite, with no barrier": [0, 0, 0, 0, 0, 0, 0.068], "atoms from Al(N(CH3)2)3 alone, in one dose after a long exposure of the clean face": [0, 0.016, 0.049, 1.1, 32, 450, 4200], "still_changing_in_the_last_cycle": "350 °C", "C left in broken ligands by its first dose": [0.053, 0.11, 0.054, 0.024, 0.015, 0.0075, 0.006], "at_375_°C_where_the_cycles_give_no_growth": {"left_on_each_nm2": {"Al*": 9.2, "Ru(CO)2*": 2.5, "Ru(CO)*": 1.5, "N*": 0.25}, "most_limiting_step": "Ru(CO)2* → Ru(CO)* + CO*, in the dose and purge of Al(N(CH3)2)3. Its barrier on the bare face is 1.98 eV. Made ten times faster both ways, it raises the growth a few cycles later from 0.1 to 0.26, the most of 39 tried that pile up no residue. Over the last 20 of 200 more cycles the mean growth is 0.27 with that haste, and 0.1 without."}}, "RPBE": {"outcomes": {"50 to 150 °C": "no growth of RuAl, with solid C favoured", "175 to 375 °C": "no growth of RuAl, with solid C favoured; the co-reactant by itself, from the clean face, goes on depositing its own metal", "400 °C": "no growth of RuAl, with solid Al2O3 favoured; the co-reactant by itself, from the clean face, goes on depositing its own metal", "425 °C": "no growth of RuAl, with solid C favoured; the co-reactant by itself, from the clean face, goes on depositing its own metal", "450 °C": "no growth of RuAl; the co-reactant by itself, from the clean face, goes on depositing its own metal", "475 to 500 °C": "growth, off the film's composition, with solid C favoured; the co-reactant by itself, from the clean face, goes on depositing its own metal", "525 °C": "the cycles deposit an excess of the co-reactant's metal, off the film's composition, with solid C favoured; the co-reactant by itself, from the clean face, goes on depositing its own metal", "550 to 650 °C": "unlimited growth, off the film's composition, with solid C favoured; the co-reactant by itself, from the clean face, goes on depositing its own metal"}, "°C": [100, 150, 200, 250, 300, 350, 400], "Ru in a cycle": [0, 0, 0, 0, 0, 0, 0], "Al in a cycle": [0, 0, 0, 0, 0, 0, 0], "Ru from the precursor alone, with no sink for its carbon": [0, 0, 0, 0, 0, 0, 0], "Ru from the precursor alone, if its residues can form solids, and its carbon graphite, with no barrier": [0, 0, 0, 0, 0, 0, 0], "atoms from Al(N(CH3)2)3 alone, in one dose after a long exposure of the clean face": [0, 0.043, 0.2, 1.3, 11, 39, 39], "where_the_layer_swings_from_cycle_to_cycle_so_that_the_last_ones'_mean_is_given": "450 °C", "C left in broken ligands by its first dose": [0, 0, 0, 0, 0, 0, 0], "at_400_°C_where_the_cycles_give_no_growth": {"left_on_each_nm2": {"Al*": 4.4, "Ru(CO)2*": 3.1, "Ru(CO)*": 0.79}, "most_limiting_step": "Ru(CO)* → Ru* + CO*, in the dose and purge of H2. Its barrier on the bare face is 2.17 eV. Made ten times faster both ways, it raises the growth a few cycles later from 0.0021 to 0.018, the most of 7 tried that pile up no residue. Over the last 20 of 200 more cycles the mean growth is 0.0092 with that haste, and 0.004 without. It makes a bare adatom, which real growth may not need."}}, "rev-vdW-DF2, if every adsorbate crowds every other": {"50 to 225 °C": "no growth of RuAl, with solid C favoured", "250 to 350 °C": "no growth of RuAl, with solid Al2O3 favoured; the co-reactant by itself, from the clean face, goes on depositing its own metal", "375 °C": "no growth of RuAl, with solid C favoured; the co-reactant by itself, from the clean face, goes on depositing its own metal", "400 to 425 °C": "growth, off the film's composition, with solid C favoured; the co-reactant by itself, from the clean face, goes on depositing its own metal", "450 to 550 °C": "unlimited growth, off the film's composition, with solid Al2O3 favoured; the co-reactant by itself, from the clean face, goes on depositing its own metal", "575 to 650 °C": "unlimited growth, off the film's composition, with solid C favoured; the co-reactant by itself, from the clean face, goes on depositing its own metal"}}, "one_simulated_cycle": {"about": "Cycle 43 of rev-vdW-DF2's simulation at 400 °C, on each nm². Only the largest amounts are given.", "doses": [{"dose": "Ru3(CO)12", "gases_given_off_less_taken_up": {"CO(g)": 0.69, "Ru(CO)4(g)": -0.28}, "left_after_its_purge": {"Al*": 8.5, "Ru(CO)2*": 2.8, "Ru(CO)*": 1.2}, "change_in_solids": {"Al(s)": -0.22, "RuAl6(s)": 0.036}}, {"dose": "Al(N(CH3)2)3", "gases_given_off_less_taken_up": {"CH3NCH2(g)": 140000, "AlH(N(CH3)2)2(g)": 140000, "[Al(N(CH3)2)3]2(g)": -57000, "Al(N(CH3)2)3(g)": -30000, "HN(CH3)2(g)": 1400, "AlH2(N(CH3)2)(g)": 530, "H2(g)": 68}, "left_after_its_purge": {"Al*": 8.6, "Ru(CO)2*": 2.7, "Ru(CO)*": 1.2}, "change_in_solids": {"Al(s)": 980, "RuAl6(s)": 0.062}}, {"dose": "H2", "gases_given_off_less_taken_up": {"CO(g)": 0.23, "H2(g)": -0.021, "NH3(g)": 0.013, "CH3(g)": 0.0052}, "left_after_its_purge": {"Al*": 8.6, "Ru(CO)2*": 2.6, "Ru(CO)*": 1.2}, "change_in_solids": {"Al(s)": -0.54, "RuAl6(s)": 0.061}}]}, "simulated_window_up_to_400_°C": {"rev-vdW-DF2": "none", "r²SCAN+rVV10": "none", "optB88-vdW": "none", "RPBE": "none", "agreement": "No functional has one.", "rev-vdW-DF2, if every adsorbate crowds every other": "none"}}